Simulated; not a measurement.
{"formula": "Eu(ClO4)3", "space_group": "P6_3/m", "property": "magnetic ground state among collinear orders", "method": {"name": "r²SCAN", "program": "dft", "known_error": "On compounds whose moments are Eu's in our tests, it told rightly whether a magnet has a net moment or is an antiferromagnet in 40 of 65, gave a net moment to 25 of the 51 antiferromagnets, and gave moments to all 6 that have no magnetic order. Its competing phases and elements may have used one too. Put on one zero, their energies agreed within 0.13 meV per atom in nine of ten, but about one magnetic run in fifty ended in another state."}, "notes": ["The moments are spins alone, and a site's is that within a sphere whose radius is about 0.4 of its atom's shortest bond.", "r²SCAN puts Eu's filled 4f levels too high, which narrows the gap of a compound of divalent Eu or closes it, and its volume can be 5% too small. It also binds trivalent Eu too weakly, by about 0.6 eV for each Eu atom beyond its usual error, in our test against measurement.", "Beside the open 4f shell of trivalent Ce, Eu or Yb, the gap in r²SCAN usually opens at the 4f levels, and was 4 to 8 times too narrow in our tests on five oxides."], "caution": "Some of these results are doubtful; see the notes after them.", "values": {"magnetic_order": "ferromagnetic", "kind_of_order_is_decided_in_this_method": false, "net_moment_μB_per_formula_unit": 6.0, "magnetisation_T": 0.32, "site_moments_μB": {"Eu": 6.08}, "list_of_orders_from_another_structure_or_filling": [{"order": "parallel spins", "energy_meV_per_magnetic_atom": 0}, {"order": "spins opposed in none of the Eu–Eu pairs at 5.79 Å, none at 6.10 Å and all at 6.13 Å", "energy_meV_per_magnetic_atom": 0.1}, {"order": "spins opposed in none of the Eu–Eu pairs at 5.79 Å, half at 6.10 Å and none at 6.13 Å", "energy_meV_per_magnetic_atom": 0.7}, {"order": "spins opposed in all of the Eu–Eu pairs at 5.79 Å, half at 6.10 Å and half at 6.13 Å", "energy_meV_per_magnetic_atom": 1.2}]}, "structure": {"cell": {"a": 9.317, "c": 5.79}, "sites": [["Eu", "2c", "1/3", "2/3", 0.25], ["Cl", "6h", 0.3876, 0.0945, 0.25], ["O", "6h", 0.0241, 0.4696, 0.25], ["O", "6h", 0.2134, 0.0176, 0.25], ["O", "12i", 0.2007, 0.7451, 0.5476]], "relaxed_in": "r²SCAN", "starting_structure": "a measured one from the Crystallography Open Database"}, "ground_state": {"method": "r²SCAN", "program": "dft", "energy_above_hull_meV_per_atom": 124}, "notes_on_the_results": {"notes": ["By their coarse meshes of k-points, the list's energies can be several meV off.", "The runs in the list of orders had another structure, spin state or filling of the orbitals than the ground state, so their energies don't measure the coupling of its spins.", "Learned potentials relaxed some other structures of this formula and put them higher, and DFT didn't calculate them, so one may still be lower.", "Its Eu has a moment of about 6 μB, which marks it as trivalent, or nearly so. The real trivalent ion has no moment in its ground state, since its orbital moment, which is left out here, cancels its spin. r²SCAN also puts its one empty majority-spin 4f level at or just above the Fermi level, which closes any real gap or makes it far too narrow.", "The magnetic order is undecided, since the lowest states are too close to rank with confidence. One of them has opposed spins and no net moment, and the values are for another.", "This is the lowest state found from 13 collinear starts. The list's distances and energies, per Eu, are from rougher runs with fewer k-points, on one structure close to the final one. With the two compared states relaxed and with the full k-points, the best other state lies 0.2 meV per Eu higher. The list leaves out further states, from +1.4 up.", "Parallel spins gain 168 meV per Eu on leaving the crystal's symmetry, under which the electrons share a degenerate level's orbitals equally. That comes from filling some of those orbitals rather than others, together with the distortion, and mostly from the filling if the atoms hardly move.", "Spin–orbit coupling, which the search of orders leaves out, splits an f shell's levels by itself, so the real crystal may gain nothing by distorting.", "A distortion to a lower symmetry shifts atoms by up to 0.02 Å, which is averaged out in the structure that is given. Before that averaging, Eu has 9 O at 2.43 to 2.54 Å."]}}